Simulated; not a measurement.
{"kind": "the pinning of a ferroelectric domain wall by a point defect", "material": "Hf₀.₅Zr₀.₅O₂ (ordered, in planes that alternate along c)", "phase": "the polar orthorhombic phase (Pca2₁), with its long axis a, its polar and spacer layers of oxygen stacked along b, and its polar axis c. Its non-polar parent is taken as the cubic fluorite", "condition": "on its own relaxed lattice", "wall": "180° wall on (100), with the tetragonal pattern reversed and the polar layers in register", "domains": "B is A under the operation (a,b,−c) about a cation's site of the cubic fluorite. The tetragonal pattern is the oxygen columns' alternating shift along a.", "route": "As the wall moves, the threefold oxygens pass through the cations' plane, into the next tetrahedron along c.", "defect": "Y in place of Hf paired with a vacancy of O, with a charge of +1", "site": "at (0, 0, 0) and (−0.25, −0.25, 0.25) of the non-polar parent's cell. The oxygen's site has 3 cation neighbours in A and 3 in B", "method": "Plane-wave PAW DFT at 0 K, with no applied field and no zero-point energy, in our DFT code, whose builds are named with the runs below. The main method is r²SCAN+rVV10, on whose forces the structures were relaxed. The periodic cell has 192 sites and two walls, and is 42 Å long. Its vectors are held at the clean cell's, midway through a step. The defect repeats every 7.1 Å along the wall, one to 51 Å², and every energy is for that area. A uniform background balances its charge, with no correction. Its images make a charged sheet, whose field can attract a wall that is more polarisable than a domain. One wall was put at 6 places, 2.6 Å apart. At each, the defect began on its own site, wherever the switching had carried that, and its diffusion wasn't searched. Deep in a domain the defect lies 11.1 Å or more from either wall. Each time DFT relaxed it, the learned potential PET-MAD then relaxed 11 shaken copies, and DFT tried the lowest other forms that it found, and those from the wall's other places, if any. PET-MAD also relaxed up to 23 starts each time with one nearby oxygen moved by about 1 Å. DFT tried up to three low forms from those, and any like forms from the other places, short of a hop, which lowered none of the structures. The cell's second wall has a slightly higher form than the first, and fell out of it in 1 of the relaxations. Each time it was put back and the cell relaxed again, so that its fall wouldn't count as the defect's. Switching carries one part of the defect along, and a wall that leaves it behind wasn't calculated. A wall's stated distance leaves out any slide or lean of under a fifth of a step. At its lowest place, the host's moves and any empty site count from a clean cell whose wall lies only about there, which can shift them by 0.1 Å or more. A climbing elastic band joins each place to the next. It began on the clean wall's path, and on another too where PET-MAD found a lower one from other orders of the moving rows. The values in r²SCAN, PBEsol, LDA and HSE06 are single points on the main method's structures, stretched to each one's own lattice, which tend to agree better than separate relaxations would. Our DFT code's energies are on a shifted 2×2×1 k-mesh, at a cutoff of 540 eV (510 in HSE06). Its search for lower electronic states was on for each of those points, which were closed shells, without spin.", "numerical_checks": "For 55 cases in AlN, GaN and ZnO, a cell of 1.5 or 2 times the area, with longer columns, changed 54 bindings by 0.012 eV on average (7% of their mean size, and 0.15 eV at most, though some under 0.04 eV rose by half or more), and one by 0.22 eV, or 46% (GaN's N vacancy with a charge of +3, which took another form in the wider cell). But the barrier through the defect, less the clean wall's, fell in 46 of the 47 that have one, on average by about 100% of its mean size, and in nine enough to change its sign. For three defects in PbTiO₃, at 2.25 times the area, those two changes were 27% and 87%. For six at HfO₂'s Pbca wall, at twice the area, they were 7% and 104%, and for a charged vacancy the second changed sign. At another of HfO₂'s (010) walls three bindings fell by 8 to 38%, most for a charged vacancy that had held the wall partway through a step. So barriers, and such bindings, hold only for the cell that is named. Other walls of fluorites, and the niobates, hadn't been compared so. In 16 cases VASP's bindings on the same structures differed by 4% on average. Three times as many shaken copies changed none of 15 defects in AlN, HfO₂ and PbTiO₃ by over 1 meV, but shakes can miss a lower form altogether. Only fluorites can have had such starts, and the method says if they did. ", "series": ["The 180° wall on (100), with the tetragonal pattern reversed and the polar layers in register, moving so that the threefold oxygens pass through the cations' plane, into the next tetrahedron along c, in Hf₀.₅Zr₀.₅O₂ (ordered, in planes that alternate along c), on its own relaxed lattice, with a defect at (0, 0, 0) and (−0.25, −0.25, 0.25) of the non-polar parent's cell, in a supercell of 192 sites, changing the defect", "The 180° wall on (100), with the tetragonal pattern reversed and the polar layers in register, moving so that the threefold oxygens pass through the cations' plane, into the next tetrahedron along c, with Y in place of a cation paired with a vacancy of O, with a charge of +1, at (0, 0, 0) and (−0.25, −0.25, 0.25) of the non-polar parent's cell, in a supercell of 192 sites, changing the crystal"], "lab_check": "No measured wall energy, barrier or binding energy was found for HfO₂ or ZrO₂, so these values are unchecked. Of the first twelve 180° walls calculated in Hf₀.₅Zr₀.₅O₂, the main method's lowest is the one that is locally Pbca, which is the one that has been imaged (PMC8814215). That is a weak test, since earlier calculations agree. A preprint's line scans find more La at two of HfO₂'s walls than in the domains (arXiv:2603.15041), and our mark, set beforehand, was that La paired with a vacancy binds by over 0.05 eV at more than half of the walls. It does so at four of the six that were calculated, one of them by only 0.07 eV, and the other two give no binding, since the vacancy hops. That too is weak, as it tests only a sign, and our rule for telling a hop was settled after those runs.", "doubts": ["Some of these results are doubtful; see the notes after them."], "frame": "The wall lies in the xy plane, with the domain A above it and B below, and a step moves it upwards, so that B grows. From the non-polar parent, A's cations are shifted against its anions towards +x, and B's towards −x, and at a 90° wall both towards +z as well. A row is a line of atoms along x.", "meanings": "The binding energy is how far the lowest of the wall's places lies below the defect deep in the domain that it prefers. It's about zero or negative for a defect that repels the wall. It's counted from the named site, and another may be far lower even in a domain. The highest climb is the largest rise from any place to a later one as the wall passes, where steps beyond those calculated are taken to have the clean barrier.", "binding_energy_eV": {"r²SCAN+rVV10": 1.08, "r²SCAN": 1.116, "PBEsol": 1.009, "LDA": 0.991, "HSE06": 1.172}, "energy_deep_in_B_less_that_deep_in_A_eV": {"r²SCAN+rVV10": -0.007, "r²SCAN": -0.008, "PBEsol": -0.008, "LDA": -0.008, "HSE06": -0.01}, "clean_wall's_barrier_eV": {"r²SCAN+rVV10": 0.112, "r²SCAN": 0.105, "PBEsol": 0.116, "LDA": 0.138, "HSE06": 0.106}, "highest_climb_to_pass_the_defect_upwards_and_downwards_eV": {"r²SCAN+rVV10": [1.251, 1.301], "r²SCAN": [1.278, 1.328], "PBEsol": [1.184, 1.215], "LDA": [1.195, 1.221], "HSE06": [1.342, 1.381]}, "agreement": "The methods agree on the sign of the defect's binding energy to the wall, and span 15% of the largest value. The methods agree on the sign of the highest climb to pass the defect, in the harder direction, less the clean wall's barrier, and span 15% of the largest value.", "as_the_wall_passes": {"states": ["defect deep in A", "wall 5.9 Å below the pair's middle", "top of band 1", "wall 3.2 Å below the pair's middle", "top of band 2", "wall 0.4 Å above the pair's middle", "top of band 3", "wall 4.7 Å above the pair's middle", "top of band 4", "wall 7.2 Å above the pair's middle", "defect deep in B"], "energies_eV": {"r²SCAN+rVV10": [0.0, 0.031, 0.214, 0.103, 0.185, -1.087, 0.087, 0.077, 0.163, 0.019, -0.007], "r²SCAN": [0.0, 0.031, 0.204, 0.104, 0.167, -1.124, 0.083, 0.08, 0.154, 0.02, -0.008], "PBEsol": [0.0, 0.022, 0.198, 0.079, 0.159, -1.017, 0.093, 0.085, 0.167, 0.022, -0.008], "LDA": [0.0, 0.023, 0.222, 0.08, 0.179, -0.999, 0.111, 0.094, 0.196, 0.027, -0.008], "HSE06": [0.0, 0.028, 0.199, 0.1, 0.156, -1.182, 0.095, 0.098, 0.16, 0.025, -0.01]}}, "in_r²SCAN+rVV10": {"clean_wall_energy_mJ_per_m2": 250, "single_domain": {"lattice_Å": {"a": 5.251, "b": 5.039, "c": 5.063}, "change_of_polarisation_as_the_wall_passes_by_Berry_phases_µC_per_cm2": 134.4}, "deep_in_A": {"Y in place of Hf": {"distances_to_the_nearest_counter_ions_Å": [2.18, 2.2, 2.23, 2.24, 2.27, 2.32, 2.95, 3.42], "Bader_charge": 2.22}, "a vacancy of O": {"distances_of_the_nearest_counter_ions_from_the_empty_site_Å": [2.03, 2.33, 2.34, 3.26]}, "from_the_first_part_to_the_second_Å": [0.71, -1.7, -0.87], "furthest_move_of_a_host_atom": "O, by 0.39 Å"}, "deep_in_B": {"Y in place of Hf": {"distances_to_the_nearest_counter_ions_Å": [2.18, 2.2, 2.23, 2.24, 2.27, 2.32, 2.94, 3.43], "Bader_charge": 2.22}, "a vacancy of O": {"distances_of_the_nearest_counter_ions_from_the_empty_site_Å": [2.03, 2.33, 2.34, 3.26]}, "from_the_first_part_to_the_second_Å": [-0.71, -1.7, -0.87], "furthest_move_of_a_host_atom": "O, by 0.39 Å"}, "at_the_lowest_of_the_wall's_places": {"Y in place of Hf": {"distances_to_the_nearest_counter_ions_Å": [2.16, 2.18, 2.24, 2.26, 2.28, 2.4, 2.86, 3.19], "Bader_charge": 2.23}, "a vacancy of O": {"distances_of_the_nearest_counter_ions_from_the_empty_site_Å": [1.98, 2.18, 2.77, 2.89]}, "from_the_first_part_to_the_second_Å": [0.01, -1.85, -0.71], "furthest_move_of_a_host_atom": "O, by 0.74 Å"}}, "from_the_last_filled_level_to_the_first_empty_one_on_the_k-mesh_deep_in_A_deep_in_B_and_at_the_lowest_place_eV": {"about": "The charged sheet bends the bands across this cell, which can narrow these by 1 eV or more, and in a squat cell its images can widen them. So they're neither the crystal's gap nor a lone defect's level.", "r²SCAN+rVV10": [3.14, 2.88, 3.85], "HSE06": [4.14, 3.89, 4.87], "with_the_walls_and_no_defect": {"r²SCAN+rVV10": 4.36, "HSE06": 5.48}}, "structure_in_r²SCAN+rVV10": {"about": "The atoms within 3.9 Å of the first-named part of the defect at the lowest of the wall's places, in Å from it.", "atoms": ["Y 0.000 0.000 0.000", "O 0.700 -1.082 1.739", "O 1.307 0.914 -1.492", "O -2.003 -0.932 0.370", "O 1.230 1.450 1.217", "O -1.297 1.359 1.293", "O -1.306 1.261 -1.563", "O 1.570 -1.651 -1.729", "O 3.041 -0.858 0.405", "O 0.186 3.186 -0.673", "Zr 2.338 2.369 -0.231", "Zr -2.484 2.297 -0.199", "Zr 2.480 0.013 2.356", "O -0.569 -0.967 -3.263", "Zr -2.587 0.003 2.346", "Hf 0.173 2.377 -2.603", "Hf -0.034 2.352 2.711", "Zr 2.578 -2.742 -0.199", "Zr -2.466 -0.005 -2.888", "Hf -0.041 -2.698 2.685", "Zr -2.725 -2.669 -0.231", "Zr 2.523 0.009 -2.884", "Hf 0.091 -2.795 -2.673"]}, "notes_on_the_results": {"doubts": ["At 2 of its places the flat wall was no minimum, and all or part of it moved with no barrier.", "At its lowest place the wall is partway through a step. Holding it there costs more for a larger area, so the binding depends on the defects' spacing."]}, "run_times": ["r²SCAN+rVV10 relaxation of the unit cell in our DFT code, with starts or steps proposed by the learned potential PET-MAD, and its Berry phases (12 atoms): 55 s on 8 vCPUs (AMD EPYC).", "r²SCAN+rVV10 relaxations and elastic bands of a clean wall in our DFT code, with starts or steps proposed by the learned potential PET-MAD and a rough term for long-range fields (96 atoms): 1,049 s on 16 vCPUs (AMD EPYC).", "r²SCAN+rVV10 single points in our DFT code, with a search for lower electronic states, 3 runs (96 to 192 atoms): 514 to 2,617 s each on 16 vCPUs (AMD EPYC, Intel Xeon, Intel Xeon 6975P-C).", "r²SCAN+rVV10 relaxations and elastic bands of the clean wall in the defect's cell, in our DFT code, with starts or steps proposed by the learned potential PET-MAD (192 atoms): 2,527 s on 32 vCPUs (AMD EPYC).", "r²SCAN+rVV10 relaxations of the defect with the wall at one place, in our DFT code, with starts or steps proposed by the learned potential PET-MAD, 9 runs (191 atoms): 185 to 541 s each on 16 vCPUs (Intel Xeon, Intel Xeon 6975P-C).", "r²SCAN+rVV10 relaxations in our DFT code, where the defect's forms at the wall's places differed, from each other's (191 atoms): 1,455 s on 16 vCPUs (AMD EPYC 9755).", "a search by the learned potential PET-MAD for forms of the defect with one anion moved far, and r²SCAN+rVV10 relaxations in our DFT code of any low ones, 8 runs (191 atoms): 196 to 1,447 s each on 16 vCPUs (AMD EPYC, Intel Xeon, Intel Xeon 6975P-C, Intel Xeon Platinum 8375C).", "r²SCAN+rVV10 elastic bands of one step of the wall, in our DFT code, with starts or steps proposed by the learned potential PET-MAD, 4 runs (191 atoms): 1,863 to 3,832 s each on 16 vCPUs (AMD EPYC, AMD EPYC 9755, Intel Xeon Platinum 8488C).", "r²SCAN relaxation of the unit cell in our DFT code, with starts or steps proposed by the learned potential PET-MAD, and its Berry phases (12 atoms): 61 s on 8 vCPUs (AMD EPYC).", "r²SCAN single points in our DFT code, with a search for lower electronic states, 2 runs (191 to 192 atoms): 1,567 to 3,215 s each on 16 vCPUs (AMD EPYC, Intel Xeon Platinum 8488C).", "PBEsol relaxation of the unit cell in our DFT code, with starts or steps proposed by the learned potential PET-MAD, and its Berry phases (12 atoms): 62 s on 8 vCPUs (AMD EPYC).", "PBEsol single points in our DFT code, with a search for lower electronic states, 2 runs (191 to 192 atoms): 370 to 731 s each on 16 vCPUs (Intel Xeon, Intel Xeon 6975P-C).", "LDA relaxation of the unit cell in our DFT code, with starts or steps proposed by the learned potential PET-MAD, and its Berry phases (12 atoms): 55 s on 8 vCPUs (AMD EPYC).", "LDA single points in our DFT code, with a search for lower electronic states, 2 runs (191 to 192 atoms): 575 to 613 s each on 16 vCPUs (Intel Xeon, Intel Xeon 6975P-C).", "HSE06 relaxation of the unit cell in our DFT code, with starts or steps proposed by the learned potential PET-MAD (12 atoms): 60 s on 8 vCPUs (AMD EPYC).", "HSE06 single points in our DFT code, with a search for lower electronic states (192 atoms): 3,895 s on 32 vCPUs (AMD EPYC).", "HSE06 single points in our DFT code, with a search for lower electronic states (191 atoms): 250 s on one H100."]}